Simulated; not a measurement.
{"material": "P6₃/mmc C(0001) on P2₁/m MoTe₂(001)", "family": "joints between two conductors", "design": {"substrate": "MoTe2 P2_1/m", "film": "C P6_3/mmc", "fit": 1}, "method": "One abrupt interface between two stoichiometric slabs in vacuum, at 0 K, with the film strained to the substrate. Indices are on the axes of each space group's standard setting. Each crystal was relaxed beforehand in r²SCAN+rVV10 in VASP. The learned potential PET-MAD ranked its faces and endings, and with D3 chose the arrangement, and but for magnetic metals and some other magnets set the film's thinning and inner displacements and each slab's far face, which DFT holds as they are. r²SCAN+rVV10 in our DFT code (PAW, 480 eV, dipole correction) relaxed up to 6 Å on each side of the interface, and the same atoms of each slab alone, for up to three pairs of endings. The values are those of the pair with the highest work of separation less the cost of its two cuts, which is the potential's less what the bare slabs gain in DFT.", "check_against_measurements": {"summary": "The works were compared with published values for 30 pairs. The 6 pairs of solid elements, whose values rest on estimated surface energies, were 0.27 J/m² off (root mean square), but the 24 of a metal on a carbide, nitride or boride, mostly measured as liquid drops and then raised by 28% (the median by which the solid metals' calculated surface energies exceed their liquids' measured surface tensions), were 1.3 J/m² too high on average, and their differences hardly beat predicting none (1.15 against 1.26 J/m²). The work functions of 41 faces, nearly all of elements, were 0.31 eV off, and 0.11 eV too low on average. Works between other compounds, and the distance, are unchecked. About a fifth of the library was added after this comparison: most of its magnets, ordered alloys and semimetals, every crystal of over 24 atoms, and those with Pr, Nd or a noble gas.", "properties": {"work of separation": {"bar": "missed, with an error in a change of 1.18 J/m², against a bar of 0.45 and 1.44 for predicting no change", "least_change_taken_as_resolved": "1.45 J/m²"}, "contact potential": {"bar": "missed, with an error in a change of 0.41 eV, against a bar of 0.30 and 0.82 for predicting no change", "least_change_taken_as_resolved": "0.45 eV"}}}, "warnings": ["Nothing tests how far the two crystals would react in time, or whether this interface could be grown. Other faces, endings or oxygen contents can give very different values."], "caution": "Some of these results are doubtful; see the notes after them.", "substrate": {"formula": "MoTe2", "space_group": "P2_1/m", "lattice_lengths_A": [6.331, 3.497, 14.167], "face": "(001)", "cells_in_the_ending": 1, "outer_planes_before_relaxing": "Te, Te at 0.6 Å, Mo₂ at 2.1 Å", "on_the_relaxed_bare_face": "each element's outermost atom lies at a depth of 0.0 Å for Te and 1.9 Å for Mo", "bare_work_function_eV": 4.77}, "film": {"formula": "C", "space_group": "P6_3/mmc", "lattice_lengths_A": [2.456, 2.456, 6.64], "face": "(0001)", "cells_in_the_ending": 1, "outer_planes_before_relaxing": "C₂, C₂ at 3.3 Å", "note": "The lattice lengths are the unstrained crystal's, and the bare levels the strained film's.", "bare_work_function_eV": 4.29}, "fit": "17 cells of C(0001) on 4 of MoTe₂(001), with [5-4-10] along [100], in 88.6 Å² and 184 atoms; the film is strained by +2.9% and −3.1% in the plane and +0.0% along its normal", "values": {"work_of_separation_J_per_m2": 0.32, "shortest_distance_across_A": 3.54, "contact_potential_eV": -0.47}, "standard_errors": {"contact_potential_eV": 0.16, "shortest_distance_across_A": 0.01}, "definitions": {"work_of_separation_J_per_m2": "The energy to part the interface into two relaxed slabs, with the film still strained.", "shortest_distance_across_A": "The shortest distance between an atom of the substrate and one of the film.", "contact_potential_eV": "The film's work function less the substrate's, on the bare faces that join.", "standard_errors": "Rough allowances for tied endings, a field in a slab, charge in r²SCAN's bands or a semimetal's gap on the k-mesh. They aren't statistical, and leave out the method's own error."}, "search": ["the learned potential PET-MAD, with D3's dispersion, relaxed 32 placings of 2 pairs of endings, and has a work of separation of 0.29 J/m² for this one", "MoTe₂ ends, before relaxing and in one cell of its face, in Te, Te at 0.6 Å, Mo₂ at 2.1 Å", "C ends, before relaxing and in one cell of its face, in C₂, C₂ at 3.3 Å"], "other_endings": ["in the same DFT with MoTe₂ ending in another arrangement of the same planes, which ranks 0.00 J/m² behind: contact potential −0.46 eV and work of separation 0.32 J/m², with a bare work function of 4.76 eV for MoTe₂ and C–Te nearest across (its joined cell's furthest atom, of C, moved 0.17 Å)", "another pair of endings ties with the first, in this ranking or in the potential's alone, so its values could have come first"], "bonding": "shortest distance across 3.54 Å (C–Te, the film's atom first); contacts within 1.17 times their covalent radii and 0.7 Å of both atoms' shortest: none", "structure": {"cell_A": [[0.0, 6.331, 0.0], [-13.989, 0.0, 0.0], [0.0, 0.0, 38.4]], "symbols": "Te Te Mo Mo Te Te Te Te Mo Mo Te Te Te Te Mo Mo Te Te Te Te Mo Mo Te Te Te Te Mo Mo Te Te Te Te Mo Mo Te Te Te Te Mo Mo Te Te Te Te Mo Mo Te Te C C C C C C C C C C C C C C C C C C C C C C C C C C C C C C C C C C C C C C C C C C C C C C C C C C C C C C C C C C C C C C C C C C C C C C C C C C C C C C C C C C C C C C C C C C C C C C C C C C C C C C C C C C C C C C C C C C C C C C C C C C C C C C C C C C C C C C C C", "substrate_atoms": 48, "positions_from_the_learned_potential_A": [[-9.61, 5.04, 6.79], [-7.87, 1.9, 7.36], [-7.87, 4.38, 8.74], [-9.62, 0.33, 8.94], [-9.62, 2.8, 10.29], [-7.87, 6.0, 10.89], [-7.86, 3.31, 13.71], [-9.61, 0.12, 14.32], [-9.61, 3.98, 15.66], [-7.86, 1.68, 15.85], [-7.87, 5.54, 17.25], [-9.6, 2.36, 17.8], [-6.12, 5.04, 6.79], [-4.37, 1.9, 7.36], [-4.37, 4.38, 8.74], [-6.12, 0.33, 8.94], [-6.12, 2.8, 10.29], [-4.37, 6.0, 10.89], [-4.36, 3.31, 13.72], [-6.11, 0.12, 14.33], [-6.11, 3.98, 15.66], [-4.36, 1.68, 15.86], [-4.37, 5.53, 17.26], [-6.11, 2.35, 17.8], [-2.62, 5.04, 6.79], [-0.87, 1.9, 7.36], [-0.87, 4.38, 8.74], [-2.62, 0.33, 8.94], [-2.62, 2.8, 10.29], [-0.87, 6.0, 10.89], [-0.87, 3.31, 13.72], [-2.61, 0.11, 14.33], [-2.61, 3.98, 15.67], [-0.87, 1.68, 15.86], [-0.87, 5.53, 17.26], [-2.61, 2.34, 17.81], [-13.11, 5.04, 6.79], [-11.36, 1.9, 7.36], [-11.36, 4.38, 8.74], [-13.12, 0.33, 8.94], [-13.11, 2.8, 10.29], [-11.37, 6.0, 10.89], [-11.36, 3.31, 13.71], [-13.1, 0.12, 14.33], [-13.1, 3.98, 15.66], [-11.35, 1.68, 15.86], [-11.36, 5.53, 17.26], [-13.1, 2.34, 17.8], [-0.28, 0.45, 31.61], [-0.56, 1.82, 31.61], [-0.2, 0.41, 28.07], [-1.56, 0.9, 28.07], [-0.28, 0.49, 24.61], [-0.57, 1.85, 24.61], [-0.25, 0.46, 21.16], [-1.62, 0.96, 21.16], [-1.93, 2.31, 31.61], [-2.21, 3.68, 31.61], [-1.84, 2.27, 28.07], [-3.21, 2.76, 28.07], [-1.93, 2.35, 24.61], [-2.21, 3.72, 24.62], [-1.9, 2.32, 21.19], [-3.26, 2.81, 21.18], [-1.1, 4.54, 31.61], [-1.39, 5.91, 31.61], [-1.02, 4.51, 28.07], [-2.38, 5.0, 28.07], [-1.1, 4.58, 24.61], [-1.39, 5.95, 24.61], [-1.08, 4.56, 21.15], [-2.44, 5.05, 21.14], [-4.4, 1.94, 31.61], [-4.68, 3.31, 31.61], [-4.31, 1.9, 28.07], [-5.68, 2.39, 28.07], [-4.39, 1.97, 24.61], [-4.68, 3.34, 24.62], [-4.37, 1.95, 21.18], [-5.73, 2.44, 21.19], [-3.57, 4.17, 31.61], [-3.86, 5.54, 31.61], [-3.49, 4.13, 28.07], [-4.85, 4.63, 28.07], [-3.58, 4.2, 24.61], [-3.86, 5.58, 24.61], [-3.55, 4.18, 21.16], [-4.91, 4.68, 21.15], [-2.75, 0.07, 31.61], [-3.03, 1.44, 31.61], [-2.67, 0.04, 28.07], [-4.03, 0.53, 28.07], [-2.75, 0.11, 24.61], [-3.03, 1.48, 24.61], [-2.72, 0.09, 21.14], [-4.08, 0.58, 21.15], [-6.86, 1.56, 31.61], [-7.15, 2.93, 31.61], [-6.78, 1.53, 28.07], [-8.14, 2.02, 28.07], [-6.87, 1.6, 24.61], [-7.15, 2.97, 24.61], [-6.84, 1.58, 21.17], [-8.2, 2.07, 21.17], [-6.04, 3.8, 31.61], [-6.32, 5.17, 31.61], [-5.96, 3.76, 28.07], [-7.32, 4.25, 28.07], [-6.04, 3.83, 24.6], [-6.33, 5.2, 24.61], [-6.02, 3.81, 21.17], [-7.38, 4.3, 21.15], [-5.22, 6.03, 31.61], [-5.5, 1.07, 31.61], [-5.14, 6.0, 28.07], [-6.5, 0.16, 28.07], [-5.22, 6.07, 24.61], [-5.5, 1.11, 24.61], [-5.19, 6.05, 21.14], [-6.55, 0.21, 21.15], [-9.33, 1.19, 31.61], [-9.62, 2.56, 31.61], [-9.25, 1.15, 28.07], [-10.61, 1.65, 28.07], [-9.34, 1.22, 24.61], [-9.62, 2.59, 24.61], [-9.31, 1.2, 21.15], [-10.67, 1.7, 21.17], [-8.51, 3.43, 31.61], [-8.79, 4.8, 31.61], [-8.43, 3.39, 28.07], [-9.79, 3.88, 28.07], [-8.52, 3.46, 24.61], [-8.8, 4.83, 24.61], [-8.48, 3.44, 21.15], [-9.85, 3.93, 21.15], [-7.69, 5.66, 31.61], [-7.97, 0.7, 31.61], [-7.6, 5.62, 28.07], [-8.97, 6.12, 28.07], [-7.69, 5.69, 24.61], [-7.97, 0.73, 24.61], [-7.66, 5.68, 21.14], [-9.02, 6.16, 21.14], [-11.8, 0.82, 31.61], [-12.09, 2.19, 31.61], [-11.72, 0.78, 28.07], [-13.08, 1.27, 28.07], [-11.81, 0.85, 24.61], [-12.09, 2.22, 24.61], [-11.77, 0.83, 21.16], [-13.14, 1.32, 21.18], [-10.98, 3.05, 31.61], [-11.26, 4.42, 31.61], [-10.9, 3.02, 28.07], [-12.26, 3.51, 28.07], [-10.98, 3.09, 24.61], [-11.26, 4.46, 24.61], [-10.95, 3.07, 21.16], [-12.31, 3.56, 21.16], [-10.16, 5.29, 31.61], [-10.44, 0.33, 31.61], [-10.07, 5.25, 28.07], [-11.44, 5.74, 28.07], [-10.16, 5.33, 24.61], [-10.45, 0.36, 24.61], [-10.13, 5.3, 21.13], [-11.49, 5.79, 21.14], [-13.45, 2.68, 31.61], [-13.73, 4.05, 31.61], [-13.36, 2.64, 28.07], [-0.74, 3.14, 28.07], [-13.45, 2.72, 24.61], [-13.73, 4.09, 24.61], [-13.42, 2.7, 21.19], [-0.79, 3.19, 21.18], [-12.62, 4.92, 31.61], [-12.91, 6.29, 31.61], [-12.54, 4.88, 28.07], [-13.9, 5.37, 28.07], [-12.62, 4.95, 24.61], [-12.91, 6.32, 24.6], [-12.6, 4.93, 21.15], [-13.96, 5.42, 21.14]], "relaxed_positions_A": [[-9.61, 5.04, 6.79], [-7.87, 1.9, 7.36], [-7.87, 4.38, 8.74], [-9.62, 0.33, 8.94], [-9.62, 2.8, 10.29], [-7.87, 6.0, 10.89], [-7.87, 3.19, 13.86], [-9.61, -0.01, 14.46], [-9.62, 3.84, 15.81], [-7.87, 1.55, 16.01], [-7.87, 5.4, 17.39], [-9.61, 2.2, 17.95], [-6.12, 5.04, 6.79], [-4.37, 1.9, 7.36], [-4.37, 4.38, 8.74], [-6.12, 0.33, 8.94], [-6.12, 2.8, 10.29], [-4.37, 6.0, 10.89], [-4.37, 3.19, 13.86], [-6.12, -0.01, 14.46], [-6.12, 3.84, 15.81], [-4.37, 1.55, 16.01], [-4.37, 5.4, 17.39], [-6.12, 2.2, 17.95], [-2.62, 5.04, 6.79], [-0.87, 1.9, 7.36], [-0.87, 4.38, 8.74], [-2.62, 0.33, 8.94], [-2.62, 2.8, 10.29], [-0.87, 6.0, 10.89], [-0.87, 3.19, 13.86], [-2.62, -0.01, 14.47], [-2.62, 3.84, 15.81], [-0.87, 1.55, 16.01], [-0.87, 5.4, 17.39], [-2.62, 2.19, 17.95], [-13.11, 5.04, 6.79], [-11.36, 1.9, 7.36], [-11.36, 4.38, 8.74], [-13.12, 0.33, 8.94], [-13.11, 2.8, 10.29], [-11.37, 6.0, 10.89], [-11.36, 3.18, 13.86], [-13.11, -0.01, 14.46], [-13.11, 3.84, 15.81], [-11.36, 1.55, 16.01], [-11.36, 5.4, 17.39], [-13.11, 2.2, 17.95], [-0.27, 0.52, 31.62], [-0.55, 1.89, 31.62], [-0.19, 0.48, 28.09], [-1.55, 0.98, 28.09], [-0.31, 0.46, 24.76], [-0.59, 1.83, 24.76], [-0.25, 0.45, 21.43], [-1.61, 0.94, 21.44], [-1.92, 2.38, 31.62], [-2.2, 3.75, 31.62], [-1.83, 2.35, 28.09], [-3.2, 2.84, 28.09], [-1.95, 2.32, 24.76], [-2.24, 3.69, 24.76], [-1.9, 2.31, 21.46], [-3.26, 2.8, 21.45], [-1.09, 4.62, 31.62], [-1.38, 5.99, 31.62], [-1.01, 4.58, 28.09], [-2.37, 5.07, 28.09], [-1.13, 4.55, 24.76], [-1.41, 5.92, 24.76], [-1.08, 4.55, 21.42], [-2.44, 5.04, 21.41], [-4.39, 2.01, 31.62], [-4.67, 3.38, 31.62], [-4.3, 1.97, 28.09], [-5.66, 2.47, 28.09], [-4.42, 1.94, 24.76], [-4.71, 3.31, 24.76], [-4.37, 1.94, 21.45], [-5.73, 2.43, 21.46], [-3.56, 4.24, 31.62], [-3.85, 5.61, 31.62], [-3.48, 4.21, 28.09], [-4.84, 4.7, 28.09], [-3.6, 4.18, 24.76], [-3.88, 5.55, 24.75], [-3.55, 4.17, 21.43], [-4.91, 4.66, 21.42], [-2.74, 0.15, 31.62], [-3.02, 1.52, 31.62], [-2.66, 0.11, 28.09], [-4.02, 0.6, 28.09], [-2.77, 0.08, 24.76], [-3.06, 1.45, 24.76], [-2.72, 0.08, 21.42], [-4.08, 0.57, 21.42], [-6.85, 1.64, 31.62], [-7.14, 3.01, 31.62], [-6.77, 1.6, 28.09], [-8.13, 2.09, 28.09], [-6.89, 1.57, 24.76], [-7.17, 2.94, 24.76], [-6.84, 1.57, 21.45], [-8.2, 2.06, 21.44], [-6.03, 3.87, 31.62], [-6.31, 5.24, 31.62], [-5.95, 3.84, 28.09], [-7.31, 4.33, 28.09], [-6.07, 3.81, 24.76], [-6.35, 5.18, 24.76], [-6.01, 3.8, 21.44], [-7.38, 4.29, 21.42], [-5.21, 6.11, 31.62], [-5.49, 1.15, 31.62], [-5.12, 6.07, 28.09], [-6.49, 0.23, 28.09], [-5.24, 6.04, 24.76], [-5.53, 1.08, 24.76], [-5.19, 6.04, 21.42], [-6.55, 0.2, 21.43], [-9.32, 1.27, 31.62], [-9.61, 2.64, 31.62], [-9.24, 1.23, 28.09], [-10.6, 1.72, 28.09], [-9.36, 1.2, 24.76], [-9.64, 2.57, 24.76], [-9.31, 1.19, 21.44], [-10.67, 1.69, 21.44], [-8.5, 3.5, 31.62], [-8.78, 4.87, 31.62], [-8.42, 3.46, 28.09], [-9.78, 3.95, 28.09], [-8.53, 3.43, 24.76], [-8.82, 4.8, 24.76], [-8.48, 3.43, 21.43], [-9.85, 3.92, 21.42], [-7.68, 5.73, 31.62], [-7.96, 0.77, 31.62], [-7.59, 5.7, 28.09], [-8.96, 6.19, 28.09], [-7.71, 5.67, 24.76], [-8.0, 0.71, 24.76], [-7.66, 5.66, 21.42], [-9.02, 6.15, 21.42], [-11.79, 0.89, 31.62], [-12.07, 2.26, 31.62], [-11.71, 0.86, 28.09], [-13.07, 1.35, 28.09], [-11.83, 0.83, 24.76], [-12.11, 2.2, 24.76], [-11.77, 0.82, 21.44], [-13.13, 1.31, 21.45], [-10.97, 3.13, 31.62], [-11.25, 4.5, 31.62], [-10.89, 3.09, 28.09], [-12.25, 3.58, 28.09], [-11.0, 3.06, 24.76], [-11.29, 4.44, 24.76], [-10.95, 3.06, 21.43], [-12.32, 3.55, 21.44], [-10.15, 5.36, 31.62], [-10.43, 0.4, 31.62], [-10.06, 5.32, 28.09], [-11.43, 5.82, 28.09], [-10.18, 5.3, 24.76], [-10.46, 0.34, 24.76], [-10.13, 5.29, 21.42], [-11.49, 5.78, 21.42], [-13.44, 2.75, 31.62], [-13.72, 4.12, 31.62], [-13.35, 2.72, 28.09], [-0.73, 3.21, 28.09], [-13.47, 2.69, 24.76], [-13.76, 4.06, 24.76], [-13.42, 2.68, 21.46], [-0.79, 3.18, 21.45], [-12.61, 4.99, 31.62], [-12.9, 6.36, 31.62], [-12.53, 4.95, 28.09], [-13.89, 5.44, 28.09], [-12.65, 4.92, 24.76], [-12.93, 6.29, 24.76], [-12.6, 4.92, 21.42], [-13.96, 5.41, 21.42]], "largest_force_eV_per_A": 0.151}, "notes_on_the_results": {"warnings": ["MoTe₂ has few states at its Fermi level, which its faces, strain or doping can therefore move, and it's calculated without spin–orbit coupling.", "C has few states at its Fermi level, which its faces, strain or doping can therefore move, and it's calculated without spin–orbit coupling. On this k-mesh its slab shows a gap of 0.31 eV, within which that level is unsure, and the standard errors allow half of it."]}, "run_times": ["structure search with the learned potential PET-MAD and D3 (184 atoms): 1,037 s on 16 vCPUs (AMD EPYC).", "r²SCAN+rVV10 relaxation of a slab in our DFT code, 5 runs (48 to 184 atoms): 55 to 1,183 s each on 16 vCPUs (AMD EPYC).", "r²SCAN+rVV10 single point of a slab in our DFT code, 2 runs (184 atoms): 256 to 295 s each on 60 vCPUs (AMD EPYC, Intel Xeon).", "r²SCAN+rVV10 single point of a slab in our DFT code, 3 runs (48 to 136 atoms): 153 to 210 s each on 16 vCPUs (AMD EPYC)."]}